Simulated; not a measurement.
{"formula": "ZnNiTiO4", "space_group": "Imma", "property": "magnetic ground state among collinear orders", "method": {"name": "r²SCAN+U (U = 2.4 eV on Ni and 1.4 eV on Ti)", "program": "dft", "known_error": "On oxides and halides with a U in our tests, it told rightly whether a magnet has a net moment or is an antiferromagnet in 158 of 184, missed measured ordered moments by 0.3 μB on average, and gave an order to 10 of 11 that really have none. Its competing phases and elements may have used one too. Put on one zero, their energies agreed within 0.13 meV per atom in nine of ten, but about one magnetic run in fifty ended in another state."}, "notes": ["The moments are spins alone, and a site's is that within a sphere whose radius is about 0.4 of its atom's shortest bond.", "A label such as O1 counts that element's sites, in the structure's order.", "In our tests on oxides of divalent Mn or Ni, the gap in r²SCAN with a U was mostly too narrow, by up to 1.8 eV."], "caution": "Some of these results are doubtful; see the notes after them.", "structure": {"cell": {"a": 5.895, "b": 5.98, "c": 8.424}, "sites": [["Zn", "4e", 0, 0.25, 0.6353], ["Ni", "4c", 0.25, 0.25, 0.25], ["Ti", "4a", 0, 0, 0], ["O", "8h", 0, 0.0142, 0.2296], ["O", "8i", 0.224, 0.25, 0.0005]], "relaxed_in": "r²SCAN+U (U = 2.4 eV on Ni and 1.4 eV on Ti)", "starting_structure": "a calculated one from the Alexandria database"}, "values": {"magnetic_order": "antiferromagnetic", "kind_of_order_is_decided_in_this_method": true, "net_moment_μB_per_formula_unit": 0.0, "site_moments_μB": {"Ni": [1.68, -1.68], "O1": [0.07, -0.07], "O2": [0.04, -0.04]}, "list_of_orders": [{"order": "the ground state's order (spins opposed in none of the Ni–Ni pairs at 2.95 Å, all at 5.17 Å, all at 5.95 Å and none at 5.98 Å)", "energy_meV_per_magnetic_atom": -4.5}, {"order": "spins opposed in none of the Ni–Ni pairs at 2.95 Å, half at 5.17 Å, half at 5.95 Å and all at 5.98 Å", "energy_meV_per_magnetic_atom": -2.7}, {"order": "spins opposed in half of the Ni–Ni pairs at 2.95 Å, half at 5.17 Å, half at 5.95 Å and all at 5.98 Å", "energy_meV_per_magnetic_atom": -0.2}, {"order": "parallel spins", "energy_meV_per_magnetic_atom": 0}, {"order": "spins opposed in all of the Ni–Ni pairs at 2.95 Å, none at 5.17 Å, all at 5.95 Å and none at 5.98 Å", "energy_meV_per_magnetic_atom": 0.9}]}, "ground_state": {"method": "r²SCAN+U", "program": "dft", "energy_above_hull_meV_per_atom": 18}, "notes_on_the_results": {"notes": ["By their coarse meshes of k-points, the list's energies can be several meV off.", "The crystal lies 18 meV per atom above another structure of this formula, one built by analogy with a form of ZnNiGeO₄, in space group P4_122.", "Spins are parallel out to 2.95 Å, and opposed in all of the Ni–Ni pairs at 5.17 Å and in none at 5.89 Å. The spins form alternating (001) layers, 4.2 Å apart.", "This is the lowest state found from ten collinear starts. The list's distances and energies, per Ni, are from rougher runs with fewer k-points, on the structure relaxed from parallel spins. With the full k-points, and relaxed only where that promised a gain, this state lies 4.5 meV per Ni below parallel spins. Relaxing this order promised next to no gain, so its structure is the one to which the parallel start relaxed. The list leaves out further states, from 0.0 up."]}}